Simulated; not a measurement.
{"material": "amorphous Si₅₆Al₄₄ oxide", "family": "silicate glasses and oxynitrides", "design": {"base": "Si", "second": "Al", "second_percent": 44, "third": null, "third_percent": 0, "fourth": null, "fourth_percent": 0, "nitrogen": 0}, "nominal_atomic_percent": {"Al": 15.83, "O": 64.03, "Si": 20.14}, "method": "One cell of this glass, which learned potentials quenched from the melt and DFT then relaxed. One cell's values scatter about the glass's. Springs kept the hot anions from pairing. So fast a quench leaves more disorder than a real glass has, and the composition may really crystallise or unmix. VASP then calculated the cells in r²SCAN+rVV10 at one k-point, without spin. A cell counts as relaxed if no force is over 0.15 eV/Å. A learned potential proposes how the ions follow a strain or a field, and directions in which it slides are pinned. That can leave one cell's modulus a fifth too high. The moduli are Voigt's averages, an upper bound. Neighbours are counted within 1.32 times the cation's usual distance to its three nearest anions, and their means are over the cations. The mean bond length averages each kind of bond's median. The formation energy is from the elements' crystals and molecules, whose runs had their own cutoff and k-meshes, with no correction. The electrons' responses are plain r²SCAN's. The spectrum is of independent electrons on a finer mesh, with the empty bands raised by HSE06's shift. Tauc's line is fitted where α is 30,000 to 200,000 per cm, and no gap is given where it ends well below the cells' lowest transitions. The index is at 633 nm, from ε∞ in a finite field, with that spectrum's dispersion.", "check_against_measurements": {"summary": "Against measurements on dense films and bulk glasses of oxides and oxynitrides, this method's mean error, and its root-mean-square error in a change, were: density 1% low and 5% (45 cases); Young's modulus 18% low and 21% (29 cases); index 1% high and 3% (34 cases); dielectric constant κ 3% low and 37% (76 cases); Tauc gap 13% low and 23% (31 cases, and 1 with no value). Over amorphous materials of all sorts, they were 1% high and 2% for 50 bond lengths, and 1% high and 13% for 53 coordination numbers. No formation energy or thermal conductivity was compared.", "properties": {"density": {"bar": "met", "least_change_taken_as_resolved": "12%"}, "Young's modulus": {"bar": "missed, with an error in a change of 21% (23% among films), against a bar of 11% and 64% for predicting no change", "least_change_taken_as_resolved": "26%"}, "refractive index": {"bar": "missed, with an error in a change of 4.1% among films, against a bar of 3.5% and 19% for predicting no change", "least_change_taken_as_resolved": "7%"}, "dielectric constant κ": {"bar": "missed, with an error in a change of 37% (45% among films), against a bar of 15% and 90% for predicting no change", "least_change_taken_as_resolved": "57%"}, "Tauc gap": {"bar": "missed, with an error in a change of 23%, against a bar of 9% and 39% for predicting no change", "least_change_taken_as_resolved": "26%"}, "mean bond length": {"bar": "missed, with an error in a change of 2.7% among films, against a bar of 2% and 22% for predicting no change", "least_change_taken_as_resolved": "4%"}, "mean coordination number": {"bar": "missed, with an error in a change of 13% (15% among films), against a bar of 10% and 69% for predicting no change", "least_change_taken_as_resolved": "17%"}}}, "atoms_in_the_cell": {"Al": 16, "O": 64, "Si": 20}, "density_g_per_cm3": 2.505, "youngs_modulus_gpa": 89.536, "mean_coordination": 4.111, "mean_bond_length_angstrom": 1.694, "formation_energy_ev_per_atom": -3.026, "static_dielectric_constant": 4.944, "refractive_index": 1.536, "tauc_gap_ev": 6.469, "bulk_modulus_gpa": 59.64, "shear_modulus_gpa": 35.82, "electronic_dielectric_constant": 2.331, "hse06_gap_between_levels_at_gamma_ev": 6.036, "failures": [], "structure_from_the_learned_potential": {"cubic_cell_side_angstrom": 11.041, "positions_angstrom": {"Al": [[7.548, 5.902, 8.58], [1.878, 8.335, 10.368], [1.013, 10.88, 5.029], [1.388, 9.849, 1.952], [2.046, 0.912, 0.568], [4.54, 10.631, 2.123], [3.582, 7.828, 1.307], [7.734, 6.216, 5.715], [10.365, 0.772, 1.114], [4.312, 9.106, 4.353], [7.075, 7.493, 10.789], [6.144, 0.712, 4.516], [5.598, 4.571, 10.16], [0.918, 5.974, 8.062], [1.696, 4.775, 5.734], [10.469, 2.618, 4.092]], "O": [[2.108, 6.181, 4.857], [9.739, 1.325, 10.635], [1.378, 7.564, 7.059], [9.164, 10.559, 1.618], [0.868, 2.035, 1.22], [0.706, 10.023, 6.512], [1.853, 8.328, 1.143], [9.999, 2.965, 7.442], [2.684, 8.735, 4.87], [2.342, 5.029, 7.45], [5.363, 8.438, 5.574], [1.109, 4.454, 0.408], [1.38, 1.799, 7.485], [2.868, 10.88, 1.73], [10.787, 5.174, 9.143], [2.846, 3.64, 2.042], [6.383, 2.87, 7.383], [4.395, 8.823, 2.499], [3.265, 1.65, 10.673], [9.535, 3.762, 5.04], [5.123, 4.224, 0.72], [5.358, 0.644, 1.03], [0.112, 7.956, 4.867], [10.158, 7.924, 2.542], [4.771, 10.858, 9.665], [2.53, 0.633, 5.32], [10.313, 6.081, 0.635], [10.859, 1.323, 5.46], [4.817, 4.544, 3.341], [3.687, 6.176, 1.586], [7.536, 0.605, 3.602], [0.765, 10.294, 3.451], [5.58, 2.551, 4.928], [8.304, 7.414, 9.391], [0.113, 5.205, 6.52], [7.316, 4.158, 9.334], [8.05, 7.329, 1.129], [8.705, 10.066, 9.51], [6.269, 6.213, 9.942], [8.609, 5.303, 7.085], [1.414, 6.685, 9.876], [7.89, 1.394, 8.846], [10.196, 8.431, 10.888], [0.701, 10.741, 0.574], [6.76, 6.849, 7.14], [10.331, 8.414, 8.176], [10.213, 0.51, 8.096], [9.923, 1.354, 2.965], [3.708, 8.457, 10.552], [1.553, 9.374, 9.034], [6.809, 5.022, 4.925], [2.037, 3.168, 5.348], [3.896, 2.098, 7.036], [0.378, 3.71, 3.079], [4.461, 4.606, 6.022], [5.358, 8.81, 8.297], [9.26, 9.804, 4.19], [5.716, 2.326, 9.939], [4.561, 4.575, 8.77], [5.971, 0.494, 6.234], [4.879, 10.769, 3.848], [8.654, 7.292, 4.767], [6.143, 8.917, 10.856], [4.152, 6.814, 7.333]], "Si": [[1.612, 7.627, 5.316], [4.786, 1.134, 10.636], [8.927, 11.017, 3.129], [9.761, 8.249, 4.096], [0.337, 5.559, 10.593], [0.74, 9.015, 7.706], [5.441, 4.252, 4.763], [9.41, 8.63, 9.475], [10.856, 1.616, 7.124], [5.389, 7.805, 7.042], [1.259, 3.538, 1.751], [5.4, 1.948, 6.527], [9.635, 7.477, 1.099], [4.112, 4.655, 1.883], [2.474, 1.91, 6.27], [4.999, 9.274, 9.801], [6.929, 2.634, 8.875], [9.789, 4.281, 6.531], [3.973, 5.214, 7.461], [9.18, 0.581, 9.357]]}}, "structure_relaxed_by_dft": {"cubic_cell_side_angstrom": 11.017, "positions_angstrom": {"Al": [[7.533, 5.886, 8.569], [1.872, 8.329, 10.341], [1.004, 10.856, 5.006], [1.38, 9.819, 1.936], [2.035, 0.907, 0.551], [4.535, 10.608, 2.111], [3.578, 7.806, 1.293], [7.713, 6.208, 5.715], [10.344, 0.775, 1.116], [4.311, 9.086, 4.334], [7.052, 7.473, 10.776], [6.122, 0.724, 4.502], [5.587, 4.547, 10.151], [0.908, 5.971, 8.044], [1.692, 4.766, 5.725], [10.444, 2.62, 4.076]], "O": [[2.105, 6.162, 4.838], [9.719, 1.332, 10.611], [1.385, 7.549, 7.039], [9.142, 10.534, 1.612], [0.863, 2.022, 1.218], [0.698, 10.006, 6.485], [1.852, 8.303, 1.136], [9.971, 2.956, 7.432], [2.685, 8.722, 4.852], [2.328, 5.023, 7.439], [5.357, 8.406, 5.549], [1.134, 4.432, 0.392], [1.372, 1.782, 7.472], [2.862, 10.848, 1.709], [10.752, 5.166, 9.125], [2.849, 3.61, 2.048], [6.384, 2.869, 7.362], [4.392, 8.799, 2.486], [3.247, 1.659, 10.635], [9.509, 3.754, 5.027], [5.129, 4.191, 0.74], [5.344, 0.662, 1.027], [0.11, 7.936, 4.865], [10.144, 7.916, 2.545], [4.768, 10.852, 9.635], [2.525, 0.623, 5.301], [10.313, 6.054, 0.661], [10.829, 1.324, 5.44], [4.793, 4.565, 3.35], [3.661, 6.15, 1.559], [7.514, 0.621, 3.586], [0.751, 10.275, 3.428], [5.561, 2.547, 4.917], [8.285, 7.39, 9.377], [0.11, 5.194, 6.507], [7.314, 4.155, 9.317], [8.036, 7.296, 1.131], [8.686, 10.035, 9.502], [6.245, 6.195, 9.935], [8.588, 5.295, 7.076], [1.411, 6.677, 9.849], [7.858, 1.374, 8.829], [10.189, 8.396, 10.867], [0.696, 10.711, 0.558], [6.736, 6.825, 7.136], [10.321, 8.384, 8.161], [10.181, 0.494, 8.073], [9.902, 1.359, 2.952], [3.703, 8.453, 10.524], [1.56, 9.369, 9.007], [6.802, 5.008, 4.921], [2.029, 3.158, 5.345], [3.892, 2.082, 7.034], [0.374, 3.711, 3.067], [4.45, 4.596, 6.023], [5.355, 8.81, 8.271], [9.233, 9.793, 4.196], [5.702, 2.344, 9.917], [4.547, 4.56, 8.764], [5.971, 0.488, 6.219], [4.864, 10.748, 3.836], [8.626, 7.284, 4.763], [6.138, 8.91, 10.839], [4.132, 6.809, 7.332]], "Si": [[1.616, 7.61, 5.3], [4.771, 1.151, 10.608], [8.905, 11.0, 3.122], [9.739, 8.238, 4.097], [0.345, 5.54, 10.573], [0.746, 8.999, 7.68], [5.428, 4.248, 4.761], [9.394, 8.602, 9.458], [10.824, 1.604, 7.107], [5.376, 7.79, 7.029], [1.263, 3.525, 1.743], [5.394, 1.94, 6.522], [9.623, 7.449, 1.107], [4.105, 4.638, 1.885], [2.472, 1.895, 6.261], [4.996, 9.267, 9.777], [6.924, 2.633, 8.858], [9.762, 4.273, 6.519], [3.959, 5.206, 7.458], [9.156, 0.573, 9.341]]}}, "run_times": ["melt and quench on the learned potential PET-MAD-S 1.6 (with VASP's single points, to correct its pressure), 6 runs (100 to 103 atoms): 3,738 to 7,213 s each on 4 vCPUs (AMD EPYC, Intel Xeon).", "r²SCAN+rVV10 relaxation in VASP, 6 runs (100 to 103 atoms): 244 to 468 s each on 16 vCPUs (AMD EPYC).", "r²SCAN response to a field in VASP, 4 runs (100 to 103 atoms): 892 to 1,540 s each on 16 vCPUs (AMD EPYC).", "r²SCAN response to a field in VASP (again, by damped steps, as the Born charges had missed their sum rule), 4 runs (100 to 103 atoms): 1,380 to 2,627 s each on 16 vCPUs (AMD EPYC, Intel Xeon).", "r²SCAN+rVV10 force constants in VASP, 4 runs (100 to 103 atoms): 452 to 737 s each on 16 vCPUs (AMD EPYC).", "r²SCAN+rVV10 elastic constants in VASP, 6 runs (100 to 103 atoms): 549 to 1,084 s each on 16 vCPUs (AMD EPYC, Intel Xeon).", "HSE06 levels in VASP, 4 runs (100 to 103 atoms): 92 to 136 s each on 16 vCPUs (AMD EPYC, Intel Xeon).", "r²SCAN optical spectrum in VASP, 4 runs (100 to 103 atoms): 300 to 641 s each on 16 vCPUs (Intel Xeon)."]}